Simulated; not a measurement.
{"formula": "Sc2InSn", "space_group": "P4/mmm", "property": "relaxed structure and formation energy", "method": {"name": "r²SCAN", "program": "dft", "known_error": "On alloys and other crystals with few anions or none in our tests, it missed measured formation enthalpies by 0.05 eV per atom and volumes by 1.5% on average. Its competing phases and elements may have used any of our builds. Put on one zero, their energies agreed within 0.13 meV per atom in nine of ten, but about one magnetic run in fifty ended in another state."}, "notes": ["A learned potential took the relaxation's first steps, and DFT finished it. No distortion of lower symmetry was looked for, except any that an order of spins or orbitals brings, so the crystal may be unstable against one.", "The values with spin–orbit coupling rest on a further run, with no atom moved and the spins started along c. All the others leave it out.", "The hull is built from a list of measured and predicted phases of these elements, in the same method. Most of those were relaxed by a learned potential and then loosely by DFT, which in a few left the potential's cell as it was.", "In our tests the cohesive energies of 22 transition metals missed by 0.4 eV per atom on average, and a compound carries its elements' errors in proportion.", "The states at the Fermi level are averaged over about 0.1 eV.", "The formation energy is relative to hcp Sc (ferromagnetic in r²SCAN, unlike the real metal; the moments lower that metal by about 40 meV per Sc atom), tetragonal In and grey Sn.", "Our list of phases has no other structure of this formula, so none was compared.", "r²SCAN puts grey tin, the reference for Sn, about 0.1 eV per atom too far below white tin, the metal (against the real difference in Mehl et al., arXiv:2010.07168). So a metal's formation energy can be about 0.1 eV too high for each Sn atom, as our fit to measured intermetallics also finds, with a wide scatter. That changes its energy above the hull only where elemental Sn is a competing phase.", "r²SCAN can give a metal moments that are too large, or that the real one lacks, and can choose the wrong order."], "caution": "Some of these results are doubtful; see the notes after them.", "values": {"formation_energy_eV_per_atom": -0.58, "energy_above_hull_meV_per_atom": 61, "cohesive_energy_eV_per_atom": 4.01, "band_gap_eV": 0.0, "states_at_fermi_level_per_eV_per_atom": 0.59, "unenhanced_sommerfeld_coefficient_mJ_per_K2_per_mol_of_atoms": 1.39, "density_g_per_cm3": 6.0, "volume_Å3_per_atom": 22.38, "magnetic_order": "antiferromagnetic", "kind_of_order_is_decided_in_this_method": false, "net_moment_μB_per_formula_unit": 0.0, "formation_energy_with_spin_orbit_eV_per_atom": -0.582, "band_gap_with_spin_orbit_eV": 0.0, "states_at_fermi_level_with_spin_orbit_per_eV_per_atom": 0.59, "dimensions_of_bonding": 3, "is_polar": false, "nearest_neighbours_Å": {"Sc–In": 3.15, "Sc–Sn": 3.15}, "neighbours": {"Sc": "4 In at 3.15 Å, 4 Sn at 3.15 Å and 4 Sc at 3.20 Å [cuboctahedron]", "In": "8 Sc at 3.15 Å and 4 Sn at 3.20 Å [cuboctahedron]", "Sn": "8 Sc at 3.15 Å and 4 In at 3.20 Å [cuboctahedron]"}, "lowest_mixture_of_other_formulas": [{"formula": "Sc5Sn3", "space_group": "P6_3/mcm", "share_of_atoms": 0.429, "formation_energy_eV_per_atom": -0.753, "structure_is_from": "the Materials Project"}, {"formula": "ScIn2", "space_group": "Cmmm", "share_of_atoms": 0.375, "formation_energy_eV_per_atom": -0.467, "structure_is_from": "the Materials Project"}, {"formula": "Sc6Sn5", "space_group": "Ibam", "share_of_atoms": 0.196, "formation_energy_eV_per_atom": -0.729, "structure_is_from": "the Materials Project"}], "energy_above_that_mixture_meV_per_atom": 61}, "structure": {"cell": {"a": 4.527, "c": 4.368}, "sites": [["Sc", "2e", 0, 0.5, 0.5], ["In", "1a", 0, 0, 0], ["Sn", "1c", 0.5, 0.5, 0]], "relaxed_in": "r²SCAN", "before_relaxation": {"source": "a calculated one from the Alexandria database", "space_group": "P4/mmm", "cell": {"a": 4.557, "c": 4.354}, "sites": [["Sc", "2e", 0, 0.5, 0.5], ["In", "1a", 0, 0, 0], ["Sn", "1c", 0.5, 0.5, 0]]}}, "notes_on_the_results": {"notes": ["The magnetic order is undecided, since the lowest states are too close to rank with confidence."]}, "run_times": {"relaxation_and_ground_state": ["The learned potential PET-MAD, first guess at the structure, which DFT may not use (4 atoms): 21 s on 4 vCPUs (AMD EPYC).", "r²SCAN single point, 14 runs: from 6 s (4 atoms, 96 k-points, spin-polarised) to 19 s (16 atoms, 126 k-points, spin-polarised, light settings) on 4 vCPUs (AMD EPYC), summing to 2.7 min.", "r²SCAN single point, 3 runs (spin-polarised): from 10 s (16 atoms, 144 k-points, light settings) to 13 s (8 atoms, 1,210 k-points) on 16 vCPUs (AMD EPYC), summing to 33 s.", "r²SCAN relaxation (4 atoms, 384 k-points, spin-polarised, 5 steps): 17 s on 4 vCPUs (AMD EPYC).", "r²SCAN relaxation, 2 runs (spin-polarised): 14 s (4 atoms, 2,420 k-points, 5 steps) and 18 s (8 atoms, 1,210 k-points, 4 steps) on 16 vCPUs (AMD EPYC).", "r²SCAN single point (4 atoms, 490 k-points, spin-polarised, light settings): 32 s on 4 vCPUs (AMD EPYC).", "r²SCAN single point with band energies (8 atoms, 1,210 k-points, bands at 126 k-points, spin-polarised): 16 s on 16 vCPUs (AMD EPYC).", "r²SCAN single point with density of states (8 atoms, 128 k-points, 1,024-point k-mesh for the density of states, spin-polarised): 8 s on 16 vCPUs (AMD EPYC).", "r²SCAN+SOC single point with density of states (8 atoms, 128 k-points, 1,024-point k-mesh for the density of states): 29 s on 16 vCPUs (AMD EPYC).", "Together these used 47 vCPU-minutes."]}}